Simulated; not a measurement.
{"formula": "RbPuBrCl3", "space_group": "C2/m", "property": "orbital make-up of the electronic states", "method": {"name": "r²SCAN+U (U = 1 eV on Pu), with Löwdin's projections of the states", "program": "dft", "known_error": "We haven't tested it with a U on an f shell, and without a U another choice of orbitals often changes a share by 10 to 60% of itself, and typically moves a centre by 0.1 eV, or by 0.3 for an early metal's d and 0.7 for a metal's p."}, "notes": ["The DFT code projects the states on free atoms' orbitals, made orthogonal by Löwdin's method, and our own script averages over energy, so counts and shares are approximate.", "A shell's centre is the mean energy of the middle 80% of its filled states, over all its element's atoms, and its marks are the means around their 10% and 90% points. Its count includes its share of the bonds, so a formally empty shell has one too.", "Energies are from the valence-band top, and states are counted down to −12 eV, or −17 for Rb 4p, Pu 6d, Br 4p and Cl 3p. A shell may have gaps between its marks, so its centre is a mean and needn't be a level. Weight in a distant band can pull a mark far out, and the centre too.", "The U lowers the filled states of the shell that it acts on and raises the empty ones, so these figures depend on its size.", "In reality the 5f states of Pu are much changed by spin–orbit coupling and by correlation, which are left out, so their figures are only a rough guide.", "The shares of the highest filled and the lowest empty state are means over any states that are degenerate with them. Those within 0.3 eV can differ, since a flatter band nearby can outweigh that state.", "The rest of the states lies in shells that aren't named, such as most elements' outer s, or in no orbital, as between the atoms. Most metals' empty p shells aren't projected on, so their neighbours' counts and shares take in part of that weight.", "The d shell of Pu is wide enough to take in part of the neighbours' states, so its weight in the filled states can be too high.", "These states are calculated without spin–orbit coupling, which would split Br 4p and Rb 4p.", "The remaining notes are on the crystal's structure and ground state.", "With spin–orbit coupling a gap in r²SCAN+U is usually too narrow, so it needn't be nearer the real one than the gap without.", "r²SCAN+U can choose the wrong magnetic order, or give one to a crystal that really has none."], "caution": "The crystal's structure or ground state is in some doubt; see the notes after the results.", "values": {"filled_shells": {"Rb 4p": {"electrons_per_atom": 6.0, "centre_eV": -10.06, "lower_mark_eV": -10.1, "upper_mark_eV": -10.0}, "Pu 6d": {"electrons_per_atom": 1.8, "centre_eV": null, "lower_mark_eV": null, "upper_mark_eV": -2.2}, "Pu 5f": {"electrons_per_atom": 5.2, "centre_eV": -0.62, "lower_mark_eV": -2.1, "upper_mark_eV": 0.0}, "Br 4p": {"electrons_per_atom": 5.4, "centre_eV": -2.18, "lower_mark_eV": -3.3, "upper_mark_eV": -1.1}, "Cl 3p": {"electrons_per_atom": 5.5, "centre_eV": -2.54, "lower_mark_eV": -3.7, "upper_mark_eV": -1.5}}, "shares_within_0.3_eV_of_the_valence_band_top_percent": {"Pu 5f": 90, "Cl 3p": 6, "Br 4p": 3, "the rest": 1}, "shares_within_0.3_eV_of_the_conduction_band_bottom_percent": {"Pu 5f": 92, "Cl 3p": 4, "Br 4p": 2, "Pu 6d": 1, "the rest": 1}, "shares_of_the_highest_filled_state_percent": {"Pu 5f": 91, "Cl 3p": 6, "Br 4p": 1, "the rest": 1}, "shares_of_the_lowest_empty_state_percent": {"Pu 5f": 96, "Cl 3p": 2, "Pu 6d": 1, "the rest": 1}, "other_spins_edge_below_the_valence_band_top_eV": 1.09, "other_spins_edge_above_the_conduction_band_bottom_eV": 1.67, "top_and_bottom_have_opposite_spins": false}, "structure": {"cell": {"a": 13.902, "b": 7.355, "c": 9.746, "beta": 129.67}, "sites": [["Rb", "4i", 0.1042, 0, 0.4004], ["Pu", "4i", 0.3709, 0, 0.0682], ["Br", "4g", 0, 0.2425, 0], ["Cl", "4i", 0.4004, 0, 0.608], ["Cl", "8j", 0.1713, 0.2262, 0.7802]], "relaxed_in": "r²SCAN+U (U = 1 eV on Pu)", "starting_structure": "a calculated one from the Alexandria database"}, "ground_state": {"method": "r²SCAN+U", "program": "dft", "energy_above_hull_meV_per_atom": 34, "magnetic_order": "ferromagnetic", "kind_of_order_is_decided_in_this_method": false}, "notes_on_the_results": {"notes": ["Part of Pu 6d lies far down, among the s bands, which pull its lower mark down to −14.7 eV, and can pull its centre too, which comes out at −5.50 eV, so neither is given as a value.", "The highest energy at which Rb 4p holds most of the states is −9.96 eV, and the next band begins 5.65 eV above that.", "The remaining notes are on the crystal's structure and ground state.", "The ground state's moments on plutonium are the spins alone, without the orbital moments that spin–orbit coupling brings. The real moments on plutonium, and their order, may be quite different, or they may vanish.", "The magnetic order is undecided, since the lowest states are too close to rank with confidence.", "The electrons with a U may settle in several states, and this is the lowest that a search found in this cell."]}, "run_times": {"this_property": ["r²SCAN+U single point with density of states (12 atoms, 4×4×4 k-mesh, 9×9×9 k-mesh for the density of states, spin-polarised): 82 s on 16 vCPUs (Intel Xeon)."]}}